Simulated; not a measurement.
{"formula": "Mg2RuB6", "space_group": "Pbam", "property": "optical response and colour of a metal", "method": {"name": "r²SCAN", "program": "dft", "known_error": "In our tests on 21 metals, its reflectance near 633 nm missed the measured one by 4 percentage points in the median, but by 19 to 28 in copper, TiN and AuAl₂, and in an earlier test by 38 in VN."}, "notes": ["The spectrum is that of independent particles, without local fields or spin–orbit coupling. The free electrons' damping isn't calculated, but taken as 0.1 eV. The transitions between bands are smeared by 0.1 eV, and their lifetimes, which would smooth peaks and dips, are left out.", "A reflectance is a flat surface's at normal incidence, and the colour is that of its mirror reflection in daylight. They and ε are means over polarisations. The film is free-standing and has that mean ε, and the sunlight is AM1.5G. The sphere is far smaller than the wavelength, and a value for a range is a mean over photon energy. The dip is the lowest clear local minimum from 390 to 750 nm, and its place is only rough.", "The lowest plasmon is taken as the first energy at which ε₁ rises through zero with an ε₂ under 2, or under 5 if that zero is sharp. The strongest peak of energy loss can lie far higher. Over 8 eV ε₁ often grazes zero, so the plasmon can be many eV wide, and another zero could have counted. Its energy hasn't been tested against measurement."], "structure": {"cell": {"a": 8.861, "b": 11, "c": 3.447}, "sites": [["Mg", "4g", 0.055, 0.1301, 0], ["Mg", "4g", 0.1698, 0.4135, 0], ["Ru", "4g", 0.1436, 0.68, 0], ["B", "4h", 0.019, 0.2886, 0.5], ["B", "4h", 0.0555, 0.564, 0.5], ["B", "4h", 0.0928, 0.9747, 0.5], ["B", "4h", 0.1329, 0.8196, 0.5], ["B", "4h", 0.2017, 0.2395, 0.5], ["B", "4h", 0.2435, 0.0792, 0.5]], "relaxed_in": "r²SCAN", "starting_structure": "a calculated one from the Open Quantum Materials Database"}, "values": {"unscreened_plasma_energy_of_free_electrons_eV": 2.51, "least_unscreened_plasma_energy_over_polarisations_eV": 1.75, "polarisation_of_plasmon_and_onset": "along c", "lowest_plasmon_eV": 20.93, "interband_onset_eV": null, "reflectance_percent": {"450 nm": 40, "550 nm": 38, "633 nm": 37, "650 nm": 38}, "permittivity_at_633_nm": {"ε1": 7.5, "ε2": 11}, "dip_in_reflectance": {"wavelength_nm": 610, "reflectance_percent": 36}, "interband_ε2": {"0.5 eV": 26, "0.75 eV": 19, "1 eV": 13, "1.25 eV": 9.9, "1.5 eV": 12, "2 eV": 10, "3 eV": 11, "5 eV": 8.9}, "colour_CIELAB": {"L*": 68, "a*": -1, "b*": -2, "C*": 3}, "sunlight_absorbed_by_an_opaque_piece_percent": 59, "daylight_through_a_10_nm_film_percent": 37, "width_of_hyperbolic_range_eV": 0.0, "absorption_of_a_small_sphere_in_water_um2_per_um3": {"400 to 700 nm": 11, "700 to 1350 nm": 6.6}, "mean_interband_ε2_from_800_to_2500_nm": 15}, "ground_state": {"method": "r²SCAN", "program": "dft", "energy_above_hull_meV_per_atom": 0, "magnetic_order": "none"}, "notes_on_the_results": {"notes": ["The free electrons' plasma energy is 2.51 eV (1.8 along a, 2.1 along b and 3.4 along c). The plasmon is given for light polarised along c, where the crystal conducts best. That polarisation's ε₁ first rises through zero at 0.83 eV, but with an ε₂ of 14 that is too damped to count as a plasmon. The lowest zero that is sharp, or has little loss, is the plasmon at 20.93 eV.", "Up to 8 eV, the mean ε₂ of the transitions between bands has a local peak of 15 at 4.1 eV. For light polarised along c, the ε₂ of the transitions between bands is already over 1 at 0.3 eV, the lowest energy that is looked at, so no onset is given. A clear window, in which it stays under 1 just above the plasmon, is looked for only where the plasmon lies under 5 eV.", "At 633 nm, by axis, ε is 5.8 + 15i along a, 8.2 + 9.1i along b and 8.5 + 7.3i along c. Depending on the polarisation, it reflects 45% along a, 35% along b and 32% along c, a contrast of 12 points by the unrounded values.", "Between 0.5 and 5 eV, a small sphere of it in water absorbs with its most prominent peak at 1.24 eV, where its cross-section for each volume is 7.6 μm² per μm³ and ε is −0.31 + 9.1i for the polarisation that absorbs most. By 5 eV that cross-section has risen further, to 48. The sphere's plasmon needs ε₁ near −3.5 and a small ε₂.", "From 4.27 eV to 6.49 eV, ε₁ is negative for one polarisation and positive for another, and that is the widest of several such stretches. But to count as hyperbolic it has to be larger in size than ε₂ in both, and no such range is 0.05 eV wide. Within that stretch it comes nearest at 4.88 eV, where ε is 2.9 + 8.2i along a, 1.5 + 7.8i along b and −3.8 + 12i along c."]}, "run_times": {"this_property": ["r²SCAN single point with independent-particle optics (36 atoms, 180 k-points, 90-point k-mesh for the optics, 246 bands, k·p interpolation between the k-points): 33 s on 16 vCPUs (AMD EPYC)."]}}